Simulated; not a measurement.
{"material": "amorphous SiO₂/largely crystalline HfO₂ with an oxide layer of 50% Lu and 50% Nb", "family": "dipole layers between amorphous silica and largely crystalline hafnia", "design": {"dopant": "Nb", "codopant": "Lu", "share": 50}, "added_cations_1e14_per_cm2": {"Lu": 3.63, "Nb": 3.63}, "method": "Learned potentials made this structure. NEP89 quenched the two films, and PET-MAD relaxed them, and then, with every mass set to 25 u, melted the middle of the stack at 5000 K, held it at 3200 K for 4.5 ps, cooled it to 1400 K in 9 ps and then to 100 K, and relaxed it. r²SCAN at 500 eV (PAW, Γ point, dipole correction) then relaxed it for up to 12 steps, towards 0.12 eV/Å. Atoms tagged 0 stayed where the potentials put them, and those tagged 2 moved as one body. The undoped stacks' and crystalline oxides' values were calculated beforehand in the DFT code, with the same PAW files. A threshold shift is the vacuum step of a blank, which is the same stack with a layer of HfO₂, less this stack's.", "check_against_measurements": "This method missed its check: for six elements, differences between mean shifts were 0.32 V off, where 0.25 was allowed and predicting no change gives 0.44. That supports a large change's direction, and not its size. The other quantities are unchecked. No measured shift was compared for Lu. No measured shift was compared for Nb.", "limits": "There is no silicon channel, gate metal or fixed charge, and the layer was put at the interface by hand. The potentials have no explicit long-range electrostatics. PET-MAD's energies favour large dipoles more than r²SCAN's do, so it probably exaggerates differences between layers. The slab's free faces can set its gap. The melt's height is fixed by an assumed volume for each oxide, which the added thickness mostly repeats.", "note": "This is one small glass. Its step scatters from glass to glass by 0.6 to 1.2 V, depending on the layer, so only the mean of many is a prediction. A state's shares are as the DFT code divides it among the atoms, and another division would give other shares.", "zero_of_the_shifts": "The blank only adds HfO₂ to HfO₂, which should shift nothing, yet its vacuum step lies 0.26 ± 0.05 V from that of the stack with no layer, for an unknown cause. So the zero of these shifts is unsure by about that much, and those from the blank were mostly more negative than the measured ones.", "threshold_shift_of_all_cells_V": {"mean": 0.104, "standard_error": 0.074, "cells": 128, "mean_from_the_stack_with_no_layer": 0.369}, "r2SCAN": {"vacuum_step_hafnia_less_silica_eV": -1.208, "slab_gap_eV": 3.594, "highest_filled_state_shares": {"Si": 0.01, "O": 0.95, "Hf": 0.03, "Nb": 0.01, "Lu": 0.01}, "lowest_empty_state_shares": {"Si": 0.0, "O": 0.33, "Hf": 0.06, "Nb": 0.6, "Lu": 0.0}, "threshold_shift_V": -0.188, "largest_force_left_eV_per_angstrom": 1.657, "dopants": {"Lu": {"effective_coordination_number": 4.49, "oxygen_bond_angstrom": 2.153, "share_of_its_oxygens_on_Si": 0.58, "share_of_its_oxygens_on_Hf": 0.26}, "Nb": {"effective_coordination_number": 5.63, "oxygen_bond_angstrom": 1.976, "share_of_its_oxygens_on_Si": 0.1, "share_of_its_oxygens_on_Hf": 0.76}}, "Si_O_Si_bridges": 42, "oxygens_on_one_Si": 12, "O_O_bonds": 0}, "structure_from_the_learned_potentials": {"cell_angstrom": [10.5, 10.5, 29.0], "elements": "Si O O Si O O O O O O O O O O Si O O O O Si O Si O Si O O O Si O O Si O Si Si O O O O O Si O O Si Si Si Si Si O O O O O O Si Si O O O Si Si Si Si O O O O O O Si Si O O O O Hf O O Hf Hf O O Hf O O O O O Hf Hf O O Hf Hf O O Hf O O O O O Hf O O O Hf Hf Hf O O Hf O O O Hf O O O O O O O O Hf O Hf Hf Hf Hf O O O O O O O O Hf Hf Hf Hf O O O O O O O O Nb O Nb Lu O O O Nb Nb O O Lu O Lu O Lu O O O", "tags": "100111110011010010000000101011011001100100010100000110010011110011111001221221222221111112221121211121212221121212221122112211212111221212221111111111111111111111111111", "positions_angstrom": [[5.442, 5.035, 9.77], [6.033, 1.217, 6.224], [3.886, 8.082, 8.54], [3.25, 3.271, 11.018], [0.674, 9.096, 11.823], [1.721, 6.598, 17.105], [10.046, 0.194, 10.083], [6.385, 3.714, 9.983], [4.447, 2.524, 7.951], [1.002, 2.716, 5.188], [4.362, 10.234, 16.519], [7.933, 1.701, 10.714], [8.086, 0.843, 7.91], [1.498, 7.791, 9.71], [3.244, 1.565, 8.481], [6.092, 9.52, 7.757], [1.957, 2.67, 15.683], [9.304, 9.105, 7.959], [6.905, 5.936, 5.953], [1.547, 9.244, 5.791], [5.449, 5.414, 8.203], [9.769, 4.477, 8.42], [0.288, 3.91, 7.32], [2.596, 6.413, 5.914], [5.769, 8.5, 12.56], [10.462, 9.365, 5.512], [7.667, 9.764, 10.104], [6.982, 0.121, 6.927], [1.906, 3.695, 11.744], [3.976, 4.541, 10.281], [2.14, 1.703, 5.802], [8.489, 4.065, 11.539], [2.401, 6.423, 13.726], [4.805, 9.402, 8.728], [7.857, 9.764, 5.858], [8.827, 3.286, 8.994], [1.489, 6.588, 12.232], [8.753, 5.523, 7.73], [1.642, 5.239, 5.316], [4.793, 1.274, 12.793], [5.622, 3.816, 6.052], [9.032, 7.354, 5.895], [8.516, 5.862, 6.166], [7.529, 0.354, 11.443], [4.952, 2.414, 6.4], [10.261, 10.441, 11.769], [9.152, 8.893, 6.324], [4.192, 6.049, 5.895], [2.104, 0.169, 5.25], [2.278, 7.878, 5.209], [9.487, 4.816, 5.305], [2.89, 2.054, 9.957], [9.22, 4.614, 13.816], [5.515, 5.344, 6.567], [2.284, 7.912, 8.292], [5.177, 9.466, 10.294], [2.138, 6.531, 7.469], [2.01, 1.713, 7.438], [8.859, 10.308, 9.0], [1.7, 7.97, 11.311], [8.079, 5.159, 12.74], [7.869, 3.236, 10.27], [3.814, 0.082, 8.318], [1.738, 9.137, 7.395], [0.022, 5.096, 9.691], [0.23, 1.034, 12.835], [6.085, 6.311, 10.476], [3.886, 0.002, 12.383], [4.526, 9.135, 11.79], [0.465, 4.179, 5.73], [3.65, 2.209, 5.453], [3.261, 8.193, 11.545], [7.371, 10.118, 23.746], [2.123, 3.107, 23.763], [7.809, 8.285, 19.657], [2.124, 10.111, 23.751], [4.567, 6.604, 23.812], [2.381, 8.435, 19.66], [5.996, 3.107, 22.272], [9.811, 3.111, 23.809], [7.371, 3.114, 23.739], [0.751, 10.112, 22.28], [9.812, 6.614, 23.803], [9.868, 3.006, 16.208], [10.018, 10.4, 16.361], [4.239, 3.837, 15.81], [0.923, 3.111, 20.139], [5.292, 5.282, 14.903], [7.642, 4.887, 19.69], [2.123, 6.614, 23.762], [4.567, 3.102, 23.807], [0.753, 3.113, 22.288], [5.0, 6.588, 18.395], [6.266, 3.093, 20.157], [10.136, 4.862, 21.994], [2.366, 4.913, 19.697], [2.159, 8.359, 21.8], [1.041, 10.126, 20.172], [9.07, 4.653, 18.033], [6.3, 0.774, 12.371], [7.408, 8.361, 21.795], [2.371, 4.643, 16.342], [10.134, 8.363, 21.988], [1.023, 6.638, 19.923], [2.162, 4.864, 21.807], [8.666, 8.362, 23.377], [3.415, 1.354, 23.385], [4.974, 3.175, 18.545], [1.399, 9.11, 17.94], [7.409, 4.869, 21.791], [2.341, 1.388, 19.671], [4.566, 10.104, 23.81], [3.526, 3.118, 19.986], [9.812, 10.112, 23.802], [8.662, 1.362, 23.374], [7.406, 1.362, 21.788], [9.447, 8.309, 18.17], [8.798, 10.113, 19.677], [10.135, 1.365, 21.99], [4.88, 1.355, 21.988], [3.847, 8.31, 18.202], [3.54, 1.854, 17.793], [4.885, 4.858, 21.997], [3.415, 8.354, 23.385], [6.207, 4.831, 18.263], [5.133, 9.985, 18.386], [8.663, 4.862, 23.377], [7.567, 1.317, 19.686], [5.997, 10.108, 22.277], [7.144, 4.582, 15.768], [6.325, 10.11, 20.15], [3.586, 10.265, 19.706], [2.159, 1.366, 21.8], [4.883, 8.356, 21.994], [1.618, 5.28, 14.591], [7.373, 6.613, 23.756], [8.691, 10.098, 12.293], [0.754, 6.612, 22.285], [6.002, 6.608, 22.282], [3.418, 4.855, 23.39], [10.365, 6.483, 18.052], [8.968, 1.474, 18.158], [2.346, 7.872, 14.366], [3.555, 6.584, 19.917], [4.36, 2.614, 12.034], [4.682, 1.526, 14.381], [8.806, 3.112, 19.965], [2.159, 0.166, 15.365], [3.908, 5.864, 13.58], [3.473, 1.389, 15.853], [4.759, 6.605, 16.292], [10.117, 2.97, 18.528], [2.75, 8.531, 16.266], [8.691, 6.528, 12.138], [1.091, 4.369, 18.022], [6.312, 6.6, 20.128], [10.224, 10.14, 18.144], [8.946, 4.616, 15.756], [9.593, 6.288, 16.172], [6.101, 1.383, 18.238], [7.205, 7.757, 11.291], [6.602, 5.226, 13.28], [0.252, 4.862, 11.689], [6.394, 8.338, 18.209], [0.374, 1.337, 14.985], [0.904, 1.419, 18.233], [8.835, 6.509, 19.713], [3.675, 4.835, 18.106]]}, "structure_after_r2SCAN": {"cell_angstrom": [10.5, 10.5, 29.0], "elements": "Si O O Si O O O O O O O O O O Si O O O O Si O Si O Si O O O Si O O Si O Si Si O O O O O Si O O Si Si Si Si Si O O O O O O Si Si O O O Si Si Si Si O O O O O O Si Si O O O O Hf O O Hf Hf O O Hf O O O O O Hf Hf O O Hf Hf O O Hf O O O O O Hf O O O Hf Hf Hf O O Hf O O O Hf O O O O O O O O Hf O Hf Hf Hf Hf O O O O O O O O Hf Hf Hf Hf O O O O O O O O Nb O Nb Lu O O O Nb Nb O O Lu O Lu O Lu O O O", "tags": "100111110011010010000000101011011001100100010100000110010011110011111001221221222221111112221121211121212221121212221122112211212111221212221111111111111111111111111111", "positions_angstrom": [[5.392, 4.976, 9.742], [6.033, 1.217, 6.224], [3.886, 8.082, 8.54], [3.243, 3.239, 10.969], [0.75, 9.137, 11.775], [1.881, 6.768, 16.728], [10.121, 0.232, 9.992], [6.319, 3.638, 9.9], [4.447, 2.524, 7.951], [1.002, 2.716, 5.188], [4.596, 10.408, 16.07], [7.994, 1.733, 10.65], [8.086, 0.843, 7.91], [1.458, 7.758, 9.681], [3.244, 1.565, 8.481], [6.092, 9.52, 7.757], [2.31, 2.949, 15.288], [9.304, 9.105, 7.959], [6.905, 5.936, 5.953], [1.547, 9.244, 5.791], [5.449, 5.414, 8.203], [9.769, 4.477, 8.42], [0.288, 3.91, 7.32], [2.596, 6.413, 5.914], [5.695, 8.407, 12.587], [10.462, 9.365, 5.512], [7.748, 9.779, 10.088], [6.982, 0.121, 6.927], [2.0, 3.642, 11.893], [3.902, 4.525, 10.213], [2.14, 1.703, 5.802], [8.466, 4.134, 11.334], [2.287, 6.405, 13.726], [4.805, 9.402, 8.728], [7.857, 9.764, 5.858], [8.776, 3.27, 8.858], [1.55, 6.569, 12.176], [8.753, 5.523, 7.73], [1.642, 5.239, 5.316], [4.92, 1.272, 12.639], [5.622, 3.816, 6.052], [9.032, 7.354, 5.895], [8.516, 5.862, 6.166], [7.672, 0.376, 11.386], [4.952, 2.414, 6.4], [10.388, 10.511, 11.666], [9.152, 8.893, 6.324], [4.192, 6.049, 5.895], [2.104, 0.169, 5.25], [2.278, 7.878, 5.209], [9.487, 4.816, 5.305], [2.787, 2.049, 9.93], [9.301, 4.713, 13.51], [5.515, 5.344, 6.567], [2.284, 7.912, 8.292], [5.234, 9.434, 10.29], [2.138, 6.531, 7.469], [2.01, 1.713, 7.438], [8.9, 10.326, 8.966], [1.72, 7.966, 11.265], [8.052, 5.205, 12.52], [7.833, 3.234, 10.138], [3.814, 0.082, 8.318], [1.738, 9.137, 7.395], [0.04, 5.012, 9.708], [0.429, 1.172, 12.613], [6.045, 6.216, 10.486], [3.939, -0.007, 12.424], [4.529, 9.121, 11.786], [0.465, 4.179, 5.73], [3.65, 2.209, 5.453], [3.28, 8.208, 11.418], [7.528, 10.43, 23.365], [2.28, 3.419, 23.382], [7.893, 8.65, 19.286], [2.28, 10.423, 23.37], [4.723, 6.916, 23.431], [2.555, 8.676, 19.299], [6.152, 3.419, 21.891], [9.967, 3.423, 23.428], [7.527, 3.426, 23.358], [0.907, 10.424, 21.898], [9.969, 6.926, 23.422], [10.212, 3.321, 15.985], [10.226, 10.702, 16.071], [4.744, 3.627, 16.058], [1.076, 3.374, 19.781], [5.609, 5.145, 14.91], [7.892, 5.226, 19.32], [2.28, 6.926, 23.381], [4.723, 3.414, 23.426], [0.909, 3.425, 21.907], [5.224, 6.93, 18.059], [6.427, 3.397, 19.762], [10.292, 5.174, 21.613], [2.552, 5.225, 19.32], [2.316, 8.671, 21.418], [1.162, 10.44, 19.755], [9.469, 5.038, 17.724], [6.374, 0.667, 12.244], [7.564, 8.673, 21.413], [2.589, 4.877, 16.041], [10.291, 8.675, 21.607], [1.174, 6.903, 19.558], [2.319, 5.176, 21.425], [8.822, 8.674, 22.995], [3.572, 1.666, 23.004], [5.166, 3.49, 18.095], [1.348, 9.096, 17.637], [7.566, 5.181, 21.409], [2.517, 1.666, 19.318], [4.723, 10.416, 23.429], [3.687, 3.432, 19.55], [9.969, 10.424, 23.421], [8.819, 1.674, 22.992], [7.563, 1.674, 21.407], [9.369, 8.745, 17.748], [8.947, 10.461, 19.397], [10.291, 1.677, 21.608], [5.036, 1.667, 21.607], [3.948, 8.58, 17.751], [3.792, 1.844, 17.611], [5.041, 5.17, 21.616], [3.572, 8.666, 23.004], [6.45, 5.147, 17.927], [5.223, 10.344, 18.027], [8.819, 5.174, 22.996], [7.718, 1.673, 19.306], [6.153, 10.42, 21.896], [7.536, 4.618, 15.57], [6.452, 10.447, 19.767], [3.704, 10.463, 19.4], [2.316, 1.678, 21.419], [5.04, 8.668, 21.613], [1.211, 5.447, 14.506], [7.529, 6.925, 23.374], [8.855, 10.233, 12.266], [0.91, 6.924, 21.904], [6.158, 6.92, 21.901], [3.575, 5.167, 23.009], [10.532, 7.078, 17.673], [9.178, 1.767, 17.827], [2.542, 7.944, 14.098], [3.728, 6.922, 19.592], [4.49, 2.551, 11.787], [4.986, 1.784, 14.166], [8.97, 3.445, 19.567], [2.361, 0.457, 15.145], [3.641, 5.471, 14.129], [3.785, 1.657, 15.637], [5.318, 6.697, 16.0], [10.358, 3.282, 18.161], [2.792, 8.908, 15.912], [8.576, 6.628, 11.988], [1.474, 4.437, 17.654], [6.489, 6.938, 19.762], [10.322, 10.49, 17.885], [9.318, 4.946, 15.476], [9.626, 6.728, 15.871], [6.315, 1.685, 17.82], [7.058, 7.787, 11.182], [6.587, 5.117, 13.14], [0.318, 4.793, 11.708], [6.482, 8.702, 17.852], [0.624, 1.629, 14.738], [1.126, 1.667, 17.844], [8.992, 6.908, 19.314], [3.891, 5.24, 17.771]]}, "run_times": ["melt and quench of 2 cells with the learned potential PET-MAD, 64 runs (168 atoms): 2,389 to 7,216 s each on 4 vCPUs (AMD EPYC, Intel Xeon).", "r²SCAN relaxation, 128 runs (168 atoms): 129 to 948 s each on 16 vCPUs (AMD EPYC, Intel Xeon).", "HSE06 single point, 4 runs (168 atoms): 418 to 875 s each on 16 vCPUs (AMD EPYC, Intel Xeon)."]}